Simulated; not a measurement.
{"material": "amorphous Ge₂₅Sb₁₇As₁₄Se₄₄", "nominal_atomic_percent": {"As": 14.0, "Ge": 25.0, "Sb": 17.0, "Se": 44.0}, "how_its_cells_were_made": "A learned potential (a NEP) cooled 6 melts of about 100 atoms (starting temperature 1200 K) at 0.7 K/ps, under 0.3 GPa, and another, PET-MAD, annealed them. VASP, in r²SCAN+rVV10 without spin, then relaxed each glass's atoms and volume at 0 K. The melts were cooled under a load, which was chosen to bring six trial glasses near their measured densities. So fast a quench leaves more disorder than a real glass has, and the composition may really crystallise or unmix.", "cell": "Number 1 of 6. One cell's values scatter about the glass's.", "atoms_in_the_cell": {"As": 14, "Ge": 24, "Sb": 16, "Se": 43}, "structure": {"method": "A learned potential's quench, last relaxed in r²SCAN+rVV10 by our DFT code.", "cubic_cell_side_angstrom": 14.006, "positions_angstrom": {"As": [[0.46, 12.76, 1.88], [5.33, 10.34, 9.11], [3.69, 4.58, 9.3], [4.0, 2.63, 7.79], [5.87, 7.07, 9.86], [12.98, 3.02, 9.87], [12.74, 1.2, 6.94], [12.04, 4.26, 3.68], [7.71, 4.7, 2.81], [6.91, 8.81, 8.14], [10.78, 4.17, 10.15], [1.97, 1.71, 8.88], [9.92, 9.7, 0.86], [9.91, 2.64, 0.51]], "Ge": [[1.72, 9.94, 3.54], [12.36, 11.67, 8.67], [11.31, 6.44, 2.79], [12.06, 3.96, 0.04], [2.05, 13.39, 8.09], [6.81, 12.29, 9.18], [5.77, 0.12, 10.58], [4.28, 10.9, 6.97], [9.84, 3.48, 2.86], [5.74, 7.59, 13.73], [9.0, 9.5, 9.2], [5.78, 3.7, 10.68], [2.78, 3.55, 5.87], [8.67, 8.6, 12.87], [13.27, 7.71, 3.57], [13.46, 4.26, 11.92], [12.3, 10.46, 11.57], [6.92, 1.07, 0.61], [10.08, 12.36, 7.19], [3.76, 13.76, 13.76], [4.39, 2.04, 3.08], [0.94, 13.6, 11.94], [9.71, 12.78, 13.29], [1.29, 11.81, 13.64]], "Sb": [[2.03, 8.08, 5.55], [4.76, 4.23, 1.5], [6.66, 4.3, 5.31], [1.75, 9.51, 10.08], [9.48, 3.35, 7.96], [11.72, 6.25, 8.76], [3.23, 1.17, 11.26], [2.52, 8.54, 1.41], [1.52, 0.99, 1.03], [13.89, 12.72, 6.67], [0.38, 5.13, 8.71], [12.06, 0.68, 4.42], [8.75, 13.65, 2.84], [7.72, 9.82, 5.69], [2.34, 5.29, 0.17], [8.67, 7.19, 3.08]], "Se": [[2.03, 10.15, 7.27], [5.06, 9.92, 5.0], [7.56, 12.72, 6.94], [4.07, 13.27, 6.81], [3.59, 11.3, 13.82], [1.76, 3.58, 12.34], [2.35, 1.78, 4.32], [10.3, 9.67, 7.21], [1.4, 6.63, 3.01], [0.56, 4.27, 6.13], [7.45, 5.41, 10.32], [11.61, 11.2, 0.11], [9.59, 1.73, 4.51], [12.87, 12.88, 10.8], [10.61, 0.91, 8.01], [4.05, 6.5, 12.46], [2.23, 12.24, 3.42], [11.42, 6.3, 0.4], [10.72, 0.41, 1.17], [6.99, 1.9, 9.57], [8.27, 11.47, 1.0], [10.67, 12.43, 4.58], [13.42, 9.92, 2.78], [5.02, 8.03, 1.96], [13.36, 9.4, 9.14], [7.88, 6.52, 13.83], [13.47, 3.51, 1.89], [5.59, 2.82, 13.46], [6.84, 13.51, 12.71], [6.2, 1.78, 4.62], [13.52, 0.96, 13.39], [13.4, 6.52, 11.3], [4.25, 5.12, 4.62], [10.89, 4.9, 6.5], [0.48, 9.73, 12.61], [4.99, 13.96, 1.93], [4.71, 6.25, 7.91], [6.48, 9.52, 12.5], [8.83, 11.6, 10.31], [2.56, 12.04, 10.12], [13.46, 7.92, 5.93], [8.05, 7.17, 5.56], [9.95, 8.05, 10.86]]}}, "density": {"method": "The volume that VASP's r²SCAN+rVV10 gave after the learned potential's quench.", "known_error": "It was about 4% under the measured density in 32 chalcogenide glasses and films.", "g_per_cm3": 4.92}, "thermal_conductivity": {"method": "Calculated by the harmonic theory of Allen and Feldman, in r²SCAN+rVV10 without spin, by our plane-wave PAW DFT code. That relaxed the cell's atoms again at its volume, to 0.003 eV/Å, and found its force constants by perturbation theory, at 300 eV and Γ. They were interpolated to 4×4×4 wavevectors. The long-ranged forces of the Born charges are left out in this cell, and the levels there are smeared by 0.05 eV. A mode's diffusivity sums its couplings to the others by the heat flux, and we gave that sum's delta function a Gaussian's standard deviation of 0.41 meV, which is four spacings of the lower half of the modes. The modes have Bose–Einstein statistics, and the structure is frozen at every temperature. Anharmonicity, the long free paths of sound waves, any electrons' heat and a film's interfaces are left out.", "known_error": "It usually reads low, and it failed its check on changes. For about 35 chalcogenide glasses and films at room temperature, it gave a median of about 0.75 of the measured value, and 0.6 to 1.15 for eight in ten. Most bulk selenides read about 0.7, as did Ge₂Sb₂Te₅, the best-measured film, while one laboratory's films and two Te-rich glasses mostly read high. It followed the changes among bulk Ge–Ga–Se glasses, but among like tellurides it did worse than assuming none. Other temperatures are unchecked, and many such glasses soften or crystallise below 600 K.", "at_300_k_w_per_m_k": 0.167, "along_x_y_and_z_at_300_k_w_per_m_k": [0.163, 0.164, 0.174], "by_temperature_w_per_m_k": {"100 K": 0.152, "150 K": 0.161, "200 K": 0.164, "250 K": 0.166, "300 K": 0.167, "400 K": 0.168, "500 K": 0.168, "600 K": 0.169}, "notes_on_the_results": {"cautions": ["Its response to a field was very uneven, or off by over 10% by the program's estimate, so it was run again without the field."]}}, "run_times": ["r²SCAN+rVV10 relaxation, perturbation theory with a field and Allen–Feldman sums in our DFT code (97 atoms): 732 s on 16 vCPUs (AMD EPYC).", "r²SCAN+rVV10 relaxation, perturbation theory and Allen–Feldman sums in our DFT code (97 atoms): 762 s on 16 vCPUs (AMD EPYC)."]}